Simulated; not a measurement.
{"formula": "Mg2Pd5Ag", "space_group": "I4/mmm", "property": "optical response and colour of a metal", "method": {"name": "r²SCAN", "program": "dft", "known_error": "In our tests on 21 metals, its reflectance near 633 nm missed the measured one by 4 percentage points in the median, but by 19 to 28 in copper, TiN and AuAl₂, and in an earlier test by 38 in VN."}, "notes": ["The spectrum is that of independent particles, without local fields or spin–orbit coupling. The free electrons' damping isn't calculated, but taken as 0.1 eV. The transitions between bands are smeared by 0.1 eV, and their lifetimes, which would smooth peaks and dips, are left out.", "A reflectance is a flat surface's at normal incidence, and the colour is that of its mirror reflection in daylight. They and ε are means over polarisations. The film is free-standing and has that mean ε, and the sunlight is AM1.5G. The sphere is far smaller than the wavelength, and a value for a range is a mean over photon energy. The dip is the lowest clear local minimum from 390 to 750 nm, and its place is only rough.", "The lowest plasmon is taken as the first energy at which ε₁ rises through zero with an ε₂ under 2, or under 5 if that zero is sharp."], "values": {"unscreened_plasma_energy_of_free_electrons_eV": 5.39, "polarisation_of_plasmon_and_onset": "none, as they are those of the mean ε", "lowest_plasmon_eV": null, "interband_onset_eV": null, "reflectance_percent": {"450 nm": 57, "550 nm": 58, "633 nm": 58, "650 nm": 57}, "permittivity_at_633_nm": {"ε1": -4.3, "ε2": 19}, "dip_in_reflectance": {"wavelength_nm": 710, "reflectance_percent": 54}, "interband_ε2": {"0.5 eV": 56, "0.75 eV": 37, "1 eV": 23, "1.25 eV": 14, "1.5 eV": 14, "2 eV": 18, "3 eV": 9.8, "5 eV": 4.3}, "plasmonic_quality_−ε1/ε2_at_633_nm": 0.22, "colour_CIELAB": {"L*": 81, "a*": 0, "b*": 1, "C*": 1}, "sunlight_absorbed_by_an_opaque_piece_percent": 35, "daylight_through_a_10_nm_film_percent": 26, "width_of_hyperbolic_range_eV": 0.0, "absorption_of_a_small_sphere_in_water_um2_per_um3": {"400 to 700 nm": 19, "700 to 1350 nm": 6.7}, "mean_interband_ε2_from_800_to_2500_nm": 26}, "structure": {"cell": {"a": 5.69, "c": 7.659}, "sites": [["Mg", "4c", 0, 0.5, 0], ["Pd", "2a", 0, 0, 0], ["Pd", "8f", 0.25, 0.25, 0.25], ["Ag", "2b", 0, 0, 0.5]], "relaxed_in": "r²SCAN", "starting_structure": "a calculated one from the Alexandria database"}, "ground_state": {"method": "r²SCAN", "program": "dft", "energy_above_hull_meV_per_atom": 19, "magnetic_order": "none"}, "notes_on_the_results": {"notes": ["The mean ε₁ first rises through zero at 7.10 eV, but with an ε₂ of 2.4 that is too damped to count as a plasmon. With such a loss a zero counts only if its width is under a fifth of its energy, and this one's width is 5.82 eV. The mean ε has no plasmon up to 24 eV.", "Up to 8 eV, the mean ε₂ of the transitions between bands has a local peak of 19 at 1.9 eV. It is already over 1 at 0.3 eV, the lowest energy that is looked at, so no onset is given.", "The absorption of a small sphere of it in water has no strong, clear peak between 0.5 and 5 eV, but rises to 112 μm² per μm³ by 5 eV. The sphere's plasmon needs ε₁ near −3.5 and a small ε₂.", "From 7.07 eV to 7.19 eV, ε₁ is negative for one polarisation and positive for another. But to count as hyperbolic it has to be larger in size than ε₂ in both, and no such range is 0.05 eV wide. Within that stretch it comes nearest at 7.12 eV, where ε is 0.06 + 2.4i across c and −0.06 + 2.4i along c."]}, "run_times": {"this_property": ["r²SCAN single point with independent-particle optics (8 atoms, 8×8×8 k-mesh, 129 bands, k·p interpolation between the k-points): 85 s on 4 vCPUs (AMD EPYC)."]}}